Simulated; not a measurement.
{"formula": "BaZn2(AsO4)2", "space_group": "R-3", "property": "spin–orbit splittings at the band edges", "method": {"name": "r²SCAN with spin–orbit coupling", "program": "dft", "known_error": "In our tests on 11 semiconductors with no atom heavier than tellurium, r²SCAN's split-off energies were typically 5% under the measured ones (in Carrier and Wei, arXiv:cond-mat/0403409), while its gaps are usually too narrow, and its spin splittings have had only one test against measurement (Sakano et al., arXiv:1205.3005)."}, "notes": ["The bands, and so the gap, were made self-consistent with spin–orbit coupling, with no atom moved.", "The crystal has an inversion, which with time reversal keeps every level twofold, so no band's spins are split.", "Coordinates of k are in the reciprocal axes of the conventional cell.", "The remaining notes are on the crystal's structure and ground state.", "The gap in r²SCAN is typically 20 to 30% too narrow, by our tests."], "structure": {"cell": {"a": 5.017, "c": 23.464}, "sites": [["Ba", "3a", 0, 0, 0], ["Zn", "6c", 0, 0, 0.1715], ["As", "6c", 0, 0, 0.4252], ["O", "6c", 0, 0, 0.3544], ["O", "18f", -0.0034, 0.3466, 0.7815]], "relaxed_in": "r²SCAN", "starting_structure": "a calculated one from the Open Quantum Materials Database"}, "values": {"r²SCAN_gap_without_the_coupling_eV": 3.5, "r²SCAN_gap_with_the_coupling_eV": 3.5, "valence_top_at": "near k = (0.33, 0.33, 0)", "conduction_bottom_at": "Γ", "valence_spin_splitting_meV": 0, "valence_spin_splitting_coefficient_α_eV_Å": 0, "conduction_spin_splitting_meV": 0, "conduction_spin_splitting_coefficient_α_eV_Å": 0}, "ground_state": {"method": "r²SCAN", "program": "dft", "energy_above_hull_meV_per_atom": 13, "magnetic_order": "none"}, "notes_on_the_results": {"notes": ["Without the coupling, neither edge is a threefold level that lies clear of the other bands, so no split-off energy is given.", "The remaining notes are on the crystal's structure and ground state.", "The crystal lies 13 meV per atom above another structure of this formula, a measured one (COD 9004481) in space group P2_1/c."]}, "run_times": {"this_property": ["r²SCAN+SOC single point with band energies (13 atoms, 64 k-points, with a search for the band edges over many further k-points): 10 s on 16 vCPUs (AMD EPYC)."]}}